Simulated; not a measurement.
{"material": "amorphous SiO₂/largely crystalline HfO₂ with an oxide layer of 75% Y and 25% B", "family": "dipole layers between amorphous silica and largely crystalline hafnia", "design": {"dopant": "Y", "codopant": "B", "share": 25}, "added_cations_1e14_per_cm2": {"B": 1.81, "Y": 5.44}, "method": "Learned potentials made this structure. NEP89 quenched the two films, and PET-MAD relaxed them, and then, with every mass set to 25 u, melted the middle of the stack at 5000 K, held it at 3200 K for 4.5 ps, cooled it to 1400 K in 9 ps and then to 100 K, and relaxed it. r²SCAN at 500 eV (PAW, Γ point, dipole correction) then relaxed it for up to 12 steps, towards 0.12 eV/Å. Atoms tagged 0 stayed where the potentials put them, and those tagged 2 moved as one body. The undoped stacks' and crystalline oxides' values were calculated beforehand in the DFT code, with the same PAW files. A threshold shift is the vacuum step of a blank, which is the same stack with a layer of HfO₂, less this stack's.", "check_against_measurements": "This method missed its check: for six elements, differences between mean shifts were 0.32 V off, where 0.25 was allowed and predicting no change gives 0.44. That supports a large change's direction, and not its size. The other quantities are unchecked. No measured shift was compared for B. Measured with Y alone, in other stacks: −0.14 V for 0.1 nm of its oxide, and −0.22 V for 0.7 nm (Zheng et al., IEEE Transactions on Electron Devices, 2022).", "limits": "There is no silicon channel, gate metal or fixed charge, and the layer was put at the interface by hand. The potentials have no explicit long-range electrostatics. PET-MAD's energies favour large dipoles more than r²SCAN's do, so it probably exaggerates differences between layers. The slab's free faces can set its gap. The melt's height is fixed by an assumed volume for each oxide, which the added thickness mostly repeats.", "note": "This is one small glass. Its step scatters from glass to glass by 0.6 to 1.2 V, depending on the layer, so only the mean of many is a prediction. A state's shares are as the DFT code divides it among the atoms, and another division would give other shares.", "zero_of_the_shifts": "The blank only adds HfO₂ to HfO₂, which should shift nothing, yet its vacuum step lies 0.26 ± 0.05 V from that of the stack with no layer, for an unknown cause. So the zero of these shifts is unsure by about that much, and those from the blank were mostly more negative than the measured ones.", "threshold_shift_of_all_cells_V": {"mean": -0.289, "standard_error": 0.069, "cells": 127, "mean_from_the_stack_with_no_layer": -0.021}, "r2SCAN": {"vacuum_step_hafnia_less_silica_eV": -0.146, "slab_gap_eV": 4.201, "highest_filled_state_shares": {"O": 0.95, "Si": 0.0, "Hf": 0.05, "Y": 0.0, "B": 0.0}, "lowest_empty_state_shares": {"O": 0.68, "Si": 0.24, "Hf": 0.02, "Y": 0.05, "B": 0.0}, "threshold_shift_V": -1.777, "largest_force_left_eV_per_angstrom": 0.56, "dopants": {"B": {"effective_coordination_number": 2.95, "oxygen_bond_angstrom": 1.371, "share_of_its_oxygens_on_Si": 0.33, "share_of_its_oxygens_on_Hf": 0.33}, "Y": {"effective_coordination_number": 4.95, "oxygen_bond_angstrom": 2.251, "share_of_its_oxygens_on_Si": 0.44, "share_of_its_oxygens_on_Hf": 0.52}}, "Si_O_Si_bridges": 41, "oxygens_on_one_Si": 14, "O_O_bonds": 0}, "structure_from_the_learned_potentials": {"cell_angstrom": [10.5, 10.5, 29.0], "elements": "O O O O O Si O Si O O O O Si O Si O Si O Si O O O O Si O Si Si Si O Si O O O Si O Si Si O Si Si O O Si O O Si O Si O O O O O O O Si Si O O O O Si O O O O O O Si O O Si O O O O Hf O Hf Hf Hf Hf O O O O O O O Hf O O O O O O Hf O Hf Hf O O O O O O Hf O O O O Hf O Hf O O O Hf O Hf O O O O Hf O O O O O Hf Hf Hf O O Hf Hf O O Hf O Hf Hf Hf O O O O Y O O B Y O Y O Y O Y Y O O B O", "tags": "11101000101010011001111111101001000111111101001000110011101000000100001011211122222121222121112122121111212211212121222222112212221211111211211211111111111111111111", "positions_angstrom": [[4.481, 1.768, 10.287], [1.222, 7.794, 12.292], [5.154, 7.041, 10.443], [7.817, 4.798, 7.957], [9.213, 2.5, 11.713], [1.522, 1.25, 6.206], [5.402, 3.393, 7.7], [4.64, 0.647, 6.337], [6.291, 0.899, 12.123], [2.52, 8.545, 5.386], [3.862, 4.885, 9.69], [1.077, 5.396, 6.686], [4.507, 0.398, 9.395], [9.558, 6.74, 7.918], [8.636, 4.002, 6.8], [9.673, 1.03, 9.56], [1.644, 6.308, 12.697], [3.071, 0.876, 6.092], [10.462, 2.067, 8.559], [4.271, 9.651, 12.265], [2.682, 7.497, 9.703], [7.689, 6.954, 9.674], [4.694, 3.138, 12.441], [8.227, 3.781, 11.274], [10.385, 8.32, 15.259], [1.421, 7.886, 15.172], [5.732, 9.857, 11.663], [1.106, 8.886, 6.103], [6.96, 6.02, 12.014], [4.436, 5.568, 5.705], [0.708, 10.421, 5.643], [0.625, 2.895, 9.839], [4.964, 9.688, 5.703], [10.241, 6.297, 6.498], [1.336, 2.779, 5.6], [6.51, 8.65, 16.268], [3.687, 6.39, 10.406], [9.224, 10.496, 14.069], [5.576, 2.277, 11.442], [9.257, 9.513, 15.351], [0.993, 4.819, 12.666], [8.947, 4.795, 10.21], [2.011, 4.146, 6.233], [7.952, 4.15, 12.875], [1.316, 8.785, 7.73], [4.153, 4.334, 8.184], [1.048, 1.166, 11.751], [5.995, 3.208, 6.175], [0.04, 7.7, 5.72], [4.352, 5.691, 7.325], [1.707, 6.421, 14.42], [5.948, 7.072, 16.417], [7.597, 3.036, 6.07], [9.241, 5.176, 5.831], [3.018, 10.167, 9.412], [10.408, 1.796, 10.855], [6.686, 7.195, 10.952], [9.753, 3.099, 7.541], [6.801, 8.617, 11.767], [5.626, 4.54, 5.31], [3.855, 8.33, 7.625], [4.02, 8.399, 5.995], [4.667, 7.1, 5.259], [5.421, 1.825, 5.571], [1.115, 1.322, 7.751], [5.622, 9.952, 10.031], [2.792, 3.655, 7.586], [5.012, 0.698, 7.921], [2.661, 8.774, 8.647], [3.067, 4.83, 5.191], [3.092, 5.994, 11.885], [8.626, 5.834, 8.886], [7.195, 1.783, 15.962], [5.708, 5.69, 20.169], [2.275, 2.061, 23.808], [1.23, 5.135, 17.66], [4.052, 9.774, 19.72], [2.413, 8.475, 20.072], [7.524, 8.459, 23.381], [2.273, 5.872, 22.286], [0.524, 8.46, 23.384], [0.524, 3.208, 23.383], [7.525, 6.986, 21.993], [9.704, 2.687, 15.466], [0.524, 9.71, 21.799], [9.349, 5.07, 20.038], [0.525, 1.737, 21.993], [5.775, 7.314, 23.807], [0.525, 4.46, 21.801], [5.64, 7.187, 18.623], [9.272, 9.753, 23.754], [4.014, 5.839, 18.228], [2.199, 5.661, 20.1], [2.176, 7.605, 16.571], [9.273, 2.061, 23.807], [0.243, 2.542, 18.307], [4.025, 8.458, 23.384], [7.523, 1.736, 21.993], [5.849, 2.237, 17.571], [5.773, 5.872, 22.285], [7.926, 3.638, 17.784], [7.41, 1.137, 18.412], [5.768, 8.512, 20.072], [5.776, 3.267, 19.364], [2.274, 7.312, 23.809], [9.295, 10.451, 20.037], [5.773, 0.623, 22.283], [9.274, 7.312, 23.809], [5.716, 0.5, 20.242], [3.993, 8.426, 18.148], [4.022, 4.458, 21.802], [0.667, 9.58, 19.625], [7.524, 9.709, 21.797], [2.14, 7.122, 18.575], [4.022, 9.708, 21.8], [9.423, 10.435, 16.688], [2.272, 9.754, 23.757], [2.273, 0.623, 22.284], [0.524, 6.986, 21.994], [9.274, 0.624, 22.282], [5.774, 2.063, 23.808], [5.773, 4.504, 23.759], [4.25, 0.729, 18.083], [7.862, 8.663, 15.405], [7.524, 3.208, 23.384], [4.024, 1.736, 21.994], [2.343, 0.548, 20.158], [4.024, 6.985, 21.997], [7.522, 4.459, 21.8], [2.271, 4.503, 23.76], [7.446, 4.56, 19.56], [9.274, 5.873, 22.284], [7.324, 9.99, 19.597], [1.577, 10.293, 17.953], [2.303, 3.139, 19.852], [2.278, 1.697, 18.328], [3.995, 4.302, 19.637], [9.273, 4.502, 23.757], [0.304, 7.84, 18.819], [8.998, 1.822, 17.204], [5.774, 9.754, 23.756], [0.653, 4.311, 19.458], [7.268, 5.344, 16.303], [4.024, 3.208, 23.385], [2.461, 3.509, 14.88], [2.27, 9.123, 14.577], [5.69, 3.978, 16.403], [2.598, 1.42, 13.786], [2.172, 9.846, 12.57], [3.702, 3.225, 17.78], [7.33, 6.078, 18.269], [2.501, 2.078, 14.974], [0.327, 4.57, 15.557], [5.368, 9.619, 15.754], [3.348, 9.79, 16.425], [6.819, 3.125, 10.758], [8.215, 1.852, 14.059], [6.599, 5.459, 14.341], [3.76, 4.808, 16.289], [2.525, 3.181, 12.441], [9.065, 5.568, 15.7], [2.448, 1.457, 16.171], [7.119, 5.27, 13.153], [6.899, 8.874, 17.876]]}, "structure_after_r2SCAN": {"cell_angstrom": [10.5, 10.5, 29.0], "elements": "O O O O O Si O Si O O O O Si O Si O Si O Si O O O O Si O Si Si Si O Si O O O Si O Si Si O Si Si O O Si O O Si O Si O O O O O O O Si Si O O O O Si O O O O O O Si O O Si O O O O Hf O Hf Hf Hf Hf O O O O O O O Hf O O O O O O Hf O Hf Hf O O O O O O Hf O O O O Hf O Hf O O O Hf O Hf O O O O Hf O O O O O Hf Hf Hf O O Hf Hf O O Hf O Hf Hf Hf O O O O Y O O B Y O Y O Y O Y Y O O B O", "tags": "11101000101010011001111111101001000111111101001000110011101000000100001011211122222121222121112122121111212211212121222222112212221211111211211211111111111111111111", "positions_angstrom": [[4.656, 1.774, 10.281], [1.559, 7.886, 12.538], [5.196, 7.094, 10.253], [7.817, 4.798, 7.957], [9.54, 2.694, 11.792], [1.522, 1.25, 6.206], [5.402, 3.393, 7.7], [4.64, 0.647, 6.337], [6.456, 0.82, 11.986], [2.52, 8.545, 5.386], [3.882, 4.876, 9.682], [1.077, 5.396, 6.686], [4.559, 0.382, 9.41], [9.558, 6.74, 7.918], [8.636, 4.002, 6.8], [9.832, 1.099, 9.714], [2.089, 6.429, 12.867], [3.071, 0.876, 6.092], [10.462, 2.067, 8.559], [4.331, 9.728, 12.129], [2.668, 7.473, 9.671], [7.711, 6.93, 9.687], [5.091, 3.213, 12.37], [8.409, 3.832, 11.292], [11.538, 8.26, 15.563], [2.59, 7.986, 15.231], [5.811, 9.845, 11.579], [1.106, 8.886, 6.103], [6.747, 5.992, 12.003], [4.436, 5.568, 5.705], [0.708, 10.421, 5.643], [0.723, 3.023, 9.696], [4.964, 9.688, 5.703], [10.241, 6.297, 6.498], [1.336, 2.779, 5.6], [7.781, 8.915, 16.105], [3.752, 6.422, 10.317], [10.911, 10.502, 14.073], [5.85, 2.229, 11.388], [10.601, 9.596, 15.419], [1.434, 4.939, 13.05], [9.066, 4.836, 10.176], [2.011, 4.146, 6.233], [8.146, 4.343, 12.824], [1.316, 8.785, 7.73], [4.153, 4.334, 8.184], [1.359, 1.498, 11.77], [5.995, 3.208, 6.175], [0.04, 7.7, 5.72], [4.352, 5.691, 7.325], [2.724, 6.543, 14.436], [7.282, 7.333, 16.217], [7.597, 3.036, 6.07], [9.241, 5.176, 5.831], [3.055, 10.171, 9.389], [10.686, 2.007, 10.849], [6.668, 7.175, 10.921], [9.753, 3.099, 7.541], [6.836, 8.577, 11.735], [5.626, 4.54, 5.31], [3.855, 8.33, 7.625], [4.02, 8.399, 5.995], [4.667, 7.1, 5.259], [5.421, 1.825, 5.571], [1.115, 1.322, 7.751], [5.697, 9.898, 9.94], [2.792, 3.655, 7.586], [5.012, 0.698, 7.921], [2.661, 8.774, 8.647], [3.067, 4.83, 5.191], [3.317, 6.0, 11.825], [8.626, 5.834, 8.886], [8.578, 1.865, 15.903], [7.067, 5.858, 19.979], [3.656, 2.208, 23.645], [2.433, 5.352, 17.601], [5.413, 9.905, 19.572], [3.771, 8.61, 19.925], [8.905, 8.606, 23.218], [3.654, 6.02, 22.123], [1.905, 8.607, 23.221], [1.905, 3.356, 23.22], [8.906, 7.133, 21.83], [11.12, 2.74, 15.483], [1.904, 9.858, 21.636], [10.705, 5.298, 19.917], [1.906, 1.885, 21.831], [7.156, 7.461, 23.644], [1.906, 4.608, 21.638], [6.967, 7.349, 18.432], [10.653, 9.9, 23.592], [5.38, 5.951, 17.974], [3.605, 5.8, 19.947], [3.582, 7.711, 16.446], [10.654, 2.208, 23.644], [1.614, 2.677, 18.272], [5.406, 8.606, 23.222], [8.904, 1.883, 21.83], [7.142, 2.268, 17.505], [7.154, 6.02, 22.122], [9.45, 3.798, 17.709], [8.756, 1.305, 18.355], [7.15, 8.636, 19.908], [7.157, 3.425, 19.192], [3.655, 7.459, 23.647], [10.671, 10.622, 19.858], [7.154, 0.77, 22.12], [10.655, 7.459, 23.646], [7.076, 0.632, 20.069], [5.337, 8.577, 17.997], [5.403, 4.606, 21.639], [2.031, 9.719, 19.472], [8.904, 9.857, 21.634], [3.486, 7.243, 18.45], [5.403, 9.856, 21.637], [10.724, 10.565, 16.698], [3.652, 9.901, 23.595], [3.654, 0.771, 22.121], [1.905, 7.134, 21.831], [10.655, 0.771, 22.119], [7.155, 2.21, 23.645], [7.154, 4.652, 23.597], [5.575, 0.849, 17.934], [9.101, 9.003, 15.19], [8.905, 3.355, 23.221], [5.405, 1.884, 21.832], [3.722, 0.687, 19.997], [5.404, 7.132, 21.834], [8.903, 4.607, 21.637], [3.652, 4.651, 23.597], [8.829, 4.742, 19.384], [10.655, 6.02, 22.122], [8.69, 10.115, 19.468], [2.909, 10.447, 17.804], [3.688, 3.297, 19.731], [3.628, 1.866, 18.217], [5.371, 4.46, 19.453], [10.654, 4.649, 23.594], [1.663, 7.997, 18.646], [10.379, 1.974, 17.274], [7.155, 9.901, 23.594], [2.008, 4.464, 19.386], [8.322, 5.493, 16.092], [5.405, 3.355, 23.222], [3.417, 3.687, 14.851], [3.206, 9.315, 14.586], [7.046, 3.973, 16.351], [3.052, 1.637, 13.752], [2.294, 10.077, 12.79], [5.03, 3.352, 17.643], [8.628, 6.2, 18.011], [3.4, 2.258, 14.915], [1.386, 4.784, 15.59], [6.612, 9.854, 15.598], [4.579, 9.934, 16.267], [7.126, 3.038, 10.706], [9.708, 1.92, 14.166], [6.791, 5.537, 14.383], [5.085, 4.85, 16.01], [2.965, 3.365, 12.439], [9.953, 5.461, 15.207], [3.759, 1.613, 16.04], [7.183, 5.323, 13.123], [8.208, 9.095, 17.699]]}, "run_times": ["melt and quench of 2 cells with the learned potential PET-MAD, 64 runs (164 atoms): 1,966 to 5,581 s each on 4 vCPUs (AMD EPYC, Intel Xeon).", "r²SCAN relaxation, 127 runs (164 atoms): 121 to 955 s each on 16 vCPUs (AMD EPYC, Intel Xeon).", "HSE06 single point, 4 runs (164 atoms): 541 to 671 s each on 16 vCPUs (AMD EPYC)."]}